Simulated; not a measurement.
{"formula": "Y2NiGe6", "space_group": "Amm2", "property": "relaxed structure and formation energy", "method": {"name": "r²SCAN", "program": "dft", "known_error": "On alloys and other crystals with few anions or none in our tests, it missed measured formation enthalpies by 0.05 eV per atom and volumes by 1.5% on average. Its competing phases and elements may have used any of our builds. Put on one zero, their energies agreed within 0.13 meV per atom in nine of ten, but about one magnetic run in fifty ended in another state."}, "notes": ["A learned potential took the relaxation's first steps, and DFT finished it. No distortion of lower symmetry was looked for, except any that an order of spins or orbitals brings, so the crystal may be unstable against one.", "The hull is built from a list of measured and predicted phases of these elements, in the same method. Most of those were relaxed by a learned potential and then loosely by DFT, which in a few left the potential's cell as it was.", "In our tests the cohesive energies of 22 transition metals missed by 0.4 eV per atom on average, and a compound carries its elements' errors in proportion.", "The states at the Fermi level are averaged over about 0.1 eV.", "A label such as Y1 counts that element's sites, in the structure's order.", "The formation energy is relative to hcp Y (ferromagnetic in r²SCAN, unlike the real metal; the moments lower that metal by about 40 meV per Y atom), ferromagnetic fcc Ni and diamond Ge.", "Our list of phases has no other structure of this formula, so none was compared.", "The relaxed crystal is itself among the listed phases, one from the Materials Project."], "structure": {"cell": {"a": 4.046, "b": 3.974, "c": 21.409}, "sites": [["Y", "2a", 0, 0, 0], ["Y", "2a", 0, 0, 0.3341], ["Ni", "2b", 0.5, 0, 0.5576], ["Ge", "2a", 0, 0, 0.6133], ["Ge", "2a", 0, 0, 0.7285], ["Ge", "2b", 0.5, 0, 0.1139], ["Ge", "2b", 0.5, 0, 0.2298], ["Ge", "2b", 0.5, 0, 0.4506], ["Ge", "2b", 0.5, 0, 0.878]], "relaxed_in": "r²SCAN", "before_relaxation": {"source": "a calculated one from the Materials Project", "space_group": "Amm2", "cell": {"a": 4.069, "b": 4.025, "c": 21.404}, "sites": [["Y", "2a", 0, 0, 0], ["Y", "2a", 0, 0, 0.3372], ["Ni", "2b", 0.5, 0, 0.5587], ["Ge", "2a", 0, 0, 0.6154], ["Ge", "2a", 0, 0, 0.732], ["Ge", "2b", 0.5, 0, 0.1156], ["Ge", "2b", 0.5, 0, 0.2329], ["Ge", "2b", 0.5, 0, 0.4513], ["Ge", "2b", 0.5, 0, 0.8771]]}}, "values": {"formation_energy_eV_per_atom": -0.543, "energy_above_hull_meV_per_atom": 24, "cohesive_energy_eV_per_atom": 4.56, "band_gap_eV": 0.0, "states_at_fermi_level_per_eV_per_atom": 0.22, "unenhanced_sommerfeld_coefficient_mJ_per_K2_per_mol_of_atoms": 0.52, "density_g_per_cm3": 6.49, "volume_Å3_per_atom": 19.12, "magnetic_order": "none", "dimensions_of_bonding": 3, "is_polar": true, "nearest_neighbours_Å": {"Ni–Ge": 2.29, "Ge–Ge": 2.47, "Y–Ge": 2.99}, "neighbours": {"Y1": "10 Ge at 3.03 to 3.30 Å and 4 Ni at 3.09 Å", "Y2": "10 Ge (4 at 2.99, 4 at 3.01 and 2 at 3.21 Å)", "Ni": "5 Ge (1 at 2.29, 2 at 2.32 and 2 at 2.35 Å) and 4 Y at 3.09 Å", "Ge1 and Ge3": "2 Ni at 2.32 to 2.35 Å, 5 Ge (1 at 2.47 to 2.48 and 4 at 2.84 Å) and 2 Y at 3.13 to 3.17 Å", "Ge2 and Ge4": "5 Ge (1 at 2.47 to 2.48 and 4 at 2.84 Å) and 2 Y at 3.01 Å", "Ge5": "1 Ni at 2.29 Å, 2 Ge at 2.52 Å and 6 Y (4 at 3.03 and 2 at 3.21 Å)", "Ge6": "2 Ge at 2.52 Å (104° apart) and 6 Y (4 at 2.99 and 2 at 3.30 Å)"}, "shortest_distances_of_other_pairs_Å": {"Y–Y": 3.97, "Ni–Ni": 3.97}, "lowest_mixture_of_other_formulas": [{"formula": "YNiGe3", "space_group": "Cmmm", "share_of_atoms": 0.556, "formation_energy_eV_per_atom": -0.607, "structure_is_from": "the Materials Project"}, {"formula": "Y3Ge5", "space_group": "Fdd2", "share_of_atoms": 0.296, "formation_energy_eV_per_atom": -0.774, "structure_is_from": "the Materials Project"}, {"formula": "Ge", "share_of_atoms": 0.148}], "energy_above_that_mixture_meV_per_atom": 24}, "notes_on_the_results": {"notes": ["No lower state came from starting with parallel spins."]}, "run_times": {"relaxation_and_ground_state": ["r²SCAN single point, 3 runs (9 atoms): from 19 s (60 k-points, spin-polarised) to 28 s (243 k-points, spin-polarised, light settings) on 4 vCPUs (Intel Xeon), summing to 74 s.", "r²SCAN single point, 2 runs (9 atoms, 243 k-points, light settings): 3 s and 3 s (spin-polarised) on one H100 GPU.", "r²SCAN relaxation, 2 runs (9 atoms): 28 s (243 k-points, 6 steps) and 73 s (560 k-points, 4 steps) on 4 vCPUs (Intel Xeon).", "r²SCAN single point with band energies (9 atoms, 280 k-points, bands at 239 k-points): 2.0 min on 4 vCPUs (AMD EPYC 7R43).", "Together these used 20 vCPU-minutes and 6 s of an H100."]}}